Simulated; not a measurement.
{"formula": "BaAg2PdF6", "space_group": "C2/m", "property": "point defect", "of": {"defect": "Pd vacancy"}, "method": {"name": "r²SCAN supercell at one k-point, searched from several starting structures in PBEsol, corrected for its size, and set against HSE06's band edges", "program": "VASP 6.6.1, with our DFT code for the band edges and the permittivity, and pydefect 0.10.1 for the correction"}, "notes": ["Charges from +2 to −2 were calculated, in a supercell of 60 atoms whose images lie 9.9 Å apart. There, at one mean-value k-point, away from Γ, VASP relaxed 17 defect structures with PBEsol, and then, with r²SCAN, the best at each charge that the defect held. A relaxation stops, often at its first step in the second functional, once it is predicted to gain under 4 meV more in the first or 8 meV in the second, and that gain is counted. One that runs out of steps may have up to 50 meV left. The size correction (after Kumagai and Oba) uses a static permittivity of 6.7 to 9.4 by axis.", "The remaining notes are on the crystal's structure and ground state.", "r²SCAN puts Cu's and Ag's filled d levels too high, so such a compound's gap is typically 1 to 2 eV too narrow, and can close."], "caution": "Some of these results are doubtful; see the notes after them.", "structure": {"cell": {"a": 9.145, "b": 5.772, "c": 6.689, "beta": 114.13}, "sites": [["Ag", "4i", 0.213, 0, 0.6998], ["Ba", "2a", 0, 0, 0], ["Pd", "2d", 0, 0.5, 0.5], ["F", "4e", 0.25, 0.25, 0], ["F", "8j", 0.0815, 0.2552, 0.3659]], "relaxed_in": "r²SCAN", "starting_structure": "a calculated one from the Alexandria database"}, "values": {"stable_charges": null, "transition_levels": null, "formation_energy_with_fermi_level_at_valence_band_top_eV": null, "formation_energy_with_fermi_level_in_mid_gap_eV": null}, "ground_state": {"method": "r²SCAN", "program": "our DFT code", "energy_above_hull_meV_per_atom": 66, "magnetic_order": "none"}, "notes_on_the_results": {"notes": ["The band edges are HSE06's, by our DFT code, 3.3 eV apart. Aligned by the mean electrostatic potential, HSE06's valence-band top lies 0.98 eV below r²SCAN's, and its conduction-band bottom 0.90 eV above r²SCAN's, whose gap is 1.41 eV with the supercell's settings. Unless it is said below, a deep level stays put while those edges move, so its depth changes by that edge's shift.", "The defect's levels aren't settled, since at a charge of +2 the whole cell rearranged. Started from the same rearrangement, the perfect supercell gains nothing that matters in PBEsol, so the rearrangement is the defect's own, and reaches too far for this cell.", "The study goes on without counting those runs of the defect, so none of the numbers below is settled. That leaves no calculated state at a charge of +2, though one there may be stable. It may lie far lower, so any formation energy below may be far too high, and any charge beyond those that were calculated is a guess. As the Fermi level rises through the gap, the defect's charge goes from 0 to −1, then −2. (0/−1) isn't settled: at a charge of 0, a further hole may well be held like the one before it, but this method can't show by how much. (−1/−2) lies 1.82 eV above the valence-band top and 1.48 eV below the conduction-band bottom. It isn't known whether the defect can turn positive. But one of the defect's orbitals is on the border between those that move with their band edge and those that don't, which leaves its level (−1/−2) unsettled.", "At a charge of −2, its 4 nearest F (at first 1.98 Å away) move about 0.3 Å outwards. At a charge of −1, with one unpaired electron and 49% of the atoms' spin on two Ag, its 4 nearest F (at first 1.98 Å away) move about 0.3 Å outwards.", "Formation energy, not settled: 0.43 eV with the Fermi level in mid-gap (1.82 eV or less at the valence-band top and −2.69 eV at the conduction-band bottom), under the conditions of growth that favour the defect most, with a chemical potential, counted from the element at 0 K, of −0.40 eV for Pd, in equilibrium with solid AgF from our own calculations, solid Ag₂PdF₄ (structure by analogy), solid Ba₂PdF₆ from the Materials Project and solid BaPdF₆ (structure by analogy). Under the conditions that favour it least, it costs 0.05 eV more. Where the energy is below zero, the defect would form until it had moved the Fermi level. These energies put the crystal 66 meV per atom above its competing phases of other formulas, so it is taken as level with them, which narrows the chemical potentials' range or fixes them.", "At a charge of −2 the defect can capture a hole from the valence-band top, which frees 1.82 eV. Its luminescence isn't settled, since its level (−1/−2) turns on whether one of its orbitals moves with a band edge, which is in doubt, so these numbers are only for information. The atoms then move, by 7.6 amu^½ Å in mass-weighted distance, and give 0.58 eV to phonons, so the emission peaks at 1.24 eV. Of that relaxation, 0.36 eV is the correction for the cell's size, mostly for the ions' polarisation beyond it. The motion and its forces are only those within the cell. By the forces that set off that motion, the phonons' mean energy is 16 meV, and so the Huang–Rhys factor is 37. That makes the band 0.22 eV wide at half its height in the cold, and 0.41 eV at 300 K. The two states' parabolas cross 0.66 eV up, which is the classical barrier to capture without light. Any error in HSE06's gap passes into these energies.", "At a charge of +2, +1 and 0 at least one starting structure didn't settle, or rearranged the whole cell, and is left out. At a charge of 0 or above, the vacancy's holes can bond the anions around it in many ways. So further starting structures brought those anions together, or moved one towards the empty site. The most promising new structures, if any, were also relaxed in r²SCAN, and count where it finds them clearly lower. A still lower one isn't ruled out. This method has missed carriers that trap themselves on low-spin Co in its oxides, so it may miss one on Pd here, and a level near a band edge may in truth be deeper. Not every starting structure settled in the search for a distortion that traps a hole at a charge of −2, so a lower state at a charge of −1 may have been missed.", "These further numbers aren't settled. A state at a charge of +2 isn't counted, since the whole cell rearranged. If it is counted, then by r²SCAN's own states, at +2, 0, −1 and −2, (0/−1) lies 0.88 eV inside the valence band, and the uncounted state at a charge of +2 misses being stable by 1.92 eV. A carrier in a wide orbital is counted from its band edge there, and moves with it from r²SCAN to HSE06. The energy of so spread a hole depends on the cell. At its one k-point, the perfect crystal's highest filled level lies 0.05 eV below the valence-band top. At a charge of −1 the search for a trapped hole found one that is bound by 1.90 eV, but its level reached the gap's other edge, where this method can't follow it. The distortion that traps the hole costs 0.79 eV, so that its light would peak at 0.60 eV."], "on_the_method": {"known_error": "This sort of defect wasn't checked systematically, but donors' levels deeper than 0.1 eV were 0.4 eV from measured ones on average, and anion vacancies' 0.6 eV; formation energies were 0.5 eV off for Schottky and Frenkel pairs, nearly all in halides, and a like calculation of neutral oxygen vacancies was 0.8 eV off."}}, "run_times": {"this_property": ["Our DFT code, r²SCAN single point (10 atoms, 60 k-points): 12 s on 4 vCPUs (Intel Xeon).", "Our DFT code, HSE06 single point with band energies (10 atoms, 60 k-points, bands at 3 k-points): 2.1 min on 16 vCPUs (Intel Xeon).", "Our DFT code, r²SCAN single point with band energies (10 atoms, 144 k-points, bands at 4 k-points): 13 s on 4 vCPUs (Intel Xeon).", "Our DFT code, r²SCAN DFPT Γ-point phonons, permittivity and Born charges with their ground state (10 atoms, 96 k-points, further k-points of its own for the field's response): 77 s on 16 vCPUs (Intel Xeon).", "pydefect, finite-size charge corrections, 23 runs: 2 to 4 s each on 4 vCPUs, summing to 59 s.", "Its runs, timed or not, include those on the perfect crystal, and any on an element, but not those behind its hull of competing phases."]}}